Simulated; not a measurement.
{"formula": "Sc2Rh3Sn", "space_group": "P-3m1", "property": "relaxed structure and formation energy", "method": {"name": "r²SCAN", "program": "dft", "known_error": "On alloys and other crystals with few anions or none in our tests, it missed measured formation enthalpies by 0.05 eV per atom and volumes by 1.5% on average. Its competing phases and elements may have used any of our builds. Put on one zero, their energies agreed within 0.13 meV per atom in nine of ten, but about one magnetic run in fifty ended in another state."}, "notes": ["A learned potential took the relaxation's first steps, and DFT finished it. No distortion of lower symmetry was looked for, except any that an order of spins or orbitals brings, so the crystal may be unstable against one.", "The values with spin–orbit coupling rest on a further run, with no atom moved and the spins started along c. All the others leave it out.", "The hull is built from a list of measured and predicted phases of these elements, in the same method. Most of those were relaxed by a learned potential and then loosely by DFT, which in a few left the potential's cell as it was.", "In our tests the cohesive energies of 22 transition metals missed by 0.4 eV per atom on average, and a compound carries its elements' errors in proportion.", "The states at the Fermi level are averaged over about 0.1 eV.", "A label such as Sc1 counts that element's sites, in the structure's order.", "The formation energy is relative to hcp Sc (ferromagnetic in r²SCAN, unlike the real metal; the moments lower that metal by about 40 meV per Sc atom), fcc Rh and grey Sn.", "r²SCAN puts grey tin, the reference for Sn, about 0.1 eV per atom too far below white tin, the metal (against the real difference in Mehl et al., arXiv:2010.07168). So a metal's formation energy can be about 0.1 eV too high for each Sn atom, as our fit to measured intermetallics also finds, with a wide scatter. That changes its energy above the hull only where elemental Sn is a competing phase."], "caution": "Some of these results are doubtful; see the notes after them.", "structure": {"cell": {"a": 4.528, "c": 11.119}, "sites": [["Sc", "1a", 0, 0, 0], ["Sc", "1b", 0, 0, 0.5], ["Sc", "2d", "1/3", "2/3", 0.1704], ["Rh", "2c", 0, 0, 0.2484], ["Rh", "2d", "1/3", "2/3", 0.4194], ["Rh", "2d", "1/3", "2/3", 0.9177], ["Sn", "2d", "1/3", "2/3", 0.6673]], "relaxed_in": "r²SCAN", "before_relaxation": {"source": "a calculated one from the Alexandria database", "space_group": "P-3m1", "cell": {"a": 4.564, "c": 11.174}, "sites": [["Sc", "1a", 0, 0, 0], ["Sc", "1b", 0, 0, 0.5], ["Sc", "2d", "1/3", "2/3", 0.1702], ["Rh", "2c", 0, 0, 0.2475], ["Rh", "2d", "1/3", "2/3", 0.4191], ["Rh", "2d", "1/3", "2/3", 0.9182], ["Sn", "2d", "1/3", "2/3", 0.6676]]}}, "values": {"formation_energy_eV_per_atom": -0.968, "energy_above_hull_meV_per_atom": 18, "cohesive_energy_eV_per_atom": 5.57, "band_gap_eV": 0.0, "states_at_fermi_level_per_eV_per_atom": 0.59, "unenhanced_sommerfeld_coefficient_mJ_per_K2_per_mol_of_atoms": 1.4, "density_g_per_cm3": 8.7, "volume_Å3_per_atom": 16.46, "magnetic_order": "ferromagnetic", "kind_of_order_is_decided_in_this_method": false, "net_moment_μB_per_formula_unit": 0.5, "formation_energy_with_spin_orbit_eV_per_atom": -0.964, "band_gap_with_spin_orbit_eV": 0.0, "dimensions_of_bonding": 3, "is_polar": false, "nearest_neighbours_Å": {"Sc–Rh": 2.75, "Rh–Sn": 2.76}, "neighbours": {"Sc1": "8 Rh (2 at 2.76 and 6 at 2.77 Å) and 6 Sc at 3.23 Å", "Sc2": "8 Rh (6 at 2.76 and 2 at 2.80 Å) and 6 Sn at 3.21 Å", "Sc3": "8 Rh at 2.75 to 2.81 Å, 3 Sn at 3.18 Å and 3 Sc at 3.23 Å", "Rh1": "5 Sc (3 at 2.75, 1 at 2.76 and 1 at 2.80 Å), 3 Sn at 2.78 Å and 6 Rh (3 at 3.20 and 3 at 3.23 Å)", "Rh2": "4 Sn (1 at 2.76 and 3 at 2.79 Å), 4 Sc (3 at 2.76 and 1 at 2.77 Å) and 6 Rh (3 at 3.17 and 3 at 3.23 Å)", "Rh3": "7 Sc (3 at 2.77, 3 at 2.79 and 1 at 2.81 Å), 1 Sn at 2.78 Å and 6 Rh (3 at 3.19 and 3 at 3.20 Å)", "Sn": "8 Rh (1 at 2.76, 4 at 2.78 and 3 at 2.79 Å) and 6 Sc (3 at 3.18 and 3 at 3.21 Å)"}, "lowest_mixture_of_other_formulas": [{"formula": "ScRh2Sn", "space_group": "I4/mmm", "share_of_atoms": 0.667, "formation_energy_eV_per_atom": -0.942, "structure_is_from": "OQMD"}, {"formula": "ScRh", "space_group": "Pm-3m", "share_of_atoms": 0.333, "formation_energy_eV_per_atom": -1.075, "structure_is_from": "the Materials Project"}], "energy_above_that_mixture_meV_per_atom": 18}, "notes_on_the_results": {"notes": ["Another structure of this formula, one from Alexandria in space group P-3m1 too, lies 3 meV per atom below the crystal, which counts as a tie, and has nearly the same volume.", "The magnetic order is undecided, since the lowest states are too close to rank with confidence. DFT often gives a metal weak moments that the real one lacks, so this one's may not be real.", "Its states at the Fermi level have no value with spin–orbit coupling, since the ground state and the further runs with it and without it don't all have the same net moment, which may or may not be the coupling's doing."]}, "run_times": {"relaxation_and_ground_state": ["The learned potential PET-MAD, first guess at the structure, which DFT may not use (12 atoms): 19 s on 4 vCPUs (AMD EPYC).", "r²SCAN single point, 6 runs (12 atoms): from 13 s (50 k-points, spin-polarised) to 42 s (243 k-points, spin-polarised, light settings) on 4 vCPUs (Intel Xeon), summing to 2.8 min.", "r²SCAN single point, 7 runs (spin-polarised): from 11 s to 2.2 min (both of those: 24 atoms, 128 k-points, light settings) on 16 vCPUs, summing to 5.1 min.", "r²SCAN relaxation (12 atoms, 243 k-points, spin-polarised, 4 steps): 26 s on 16 vCPUs (Intel Xeon).", "r²SCAN single point with band energies (12 atoms, 605 k-points, bands at 139 k-points, spin-polarised): 30 s on 16 vCPUs (Intel Xeon).", "r²SCAN single point with density of states (12 atoms, 144 k-points, 1,152-point k-mesh for the density of states, spin-polarised): 27 s on 16 vCPUs (Intel Xeon).", "r²SCAN+SOC single point with density of states (12 atoms, 144 k-points, 1,152-point k-mesh for the density of states): 29 s on 16 vCPUs (AMD EPYC).", "Together these used 2.1 vCPU-hours."]}}